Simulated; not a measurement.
{"material": "Lu on GaP(001)", "family": "semiconductors under one contact", "design": {"semiconductor": "GaP", "face": "(001)", "contact": "Lu"}, "name": "Lu on GaP(001)", "semiconductor": "GaP", "semiconductor_face": "(001)", "contact": "Lu", "contact_structure": "hcp", "contact_space_group": "P6_3/mmc", "spin": "none, so any magnetic order is left out", "terminating_element": null, "segregated_element": null, "method": "Periodic cells of alternating semiconductor and contact, each with two interfaces and its own orientation of the contact, which takes the strain. The learned potential PET-MAD chose each cell's endings and arrangement. Our DFT code then relaxed all but the semiconductor's middle in r²SCAN (PAW, 480 eV). A barrier joins r²SCAN's Fermi level to the bulk's HSE06 band edges through the electrostatic potential in that middle, with spin–orbit coupling in the valence edge. It and the interface energy are means of the cell's two interfaces. The interface energy is against the bulk semiconductor and the strained contact, whose strain energy is the learned potential's, at the chemical potentials given, and against the pure element for any added atoms. A relaxation has settled once its forces are under 0.12 eV/Å and the next step promises under 0.03 eV, or once they are under 0.35 eV/Å and two steps have gained under 0.03 eV.", "check_against_measurements": {"summary": "The calculated electron barriers were compared with 84 published values, for cleanly laid metals and a few silicides on 16 semiconductors, and their difference between two semiconductors under one contact was 0.42 eV off (root mean square), or 0.38 eV without two partly finished cases. Diamond, SiC, GaN and ZnO were then set aside, as their barriers had been 0.6 to 1.2 eV off in separate checks of changing the contact, and on the other eleven it was 0.30 eV off, against 0.58 eV for predicting none, with barriers that were 0.16 eV too low on average, and nearly 0.4 eV on ZnS, ZnTe and CdTe. The difference between two contacts on one III–V crystal was worse than predicting none, and so was that between two nitrides or other such compounds on Si or Ge. On Ge, counting a later comparison, six of the seven contacts that were calculated under 0.35 eV measure 0.49 to 0.60. The ordered alloys, InAs, GaSb, AlSb, AlP, BP, BAs, BeTe, CdSe, the polar faces of CdS, compound contacts on any of these but Si and Ge, hole barriers, interface energies and the effect of changing the face are unchecked.", "properties": {"electron barrier": {"bar": "missed, with an error in a change of 0.42 eV, against a bar of 0.40 and 1.50 for predicting no change, once two partly finished cases are counted", "least_change_taken_as_resolved": "0.45 eV"}}, "failed": {"a barrier's change between two contacts on one III–V crystal": "an error in a change of 0.22 eV, against a bar of 0.40 and 0.17 for predicting no change", "a barrier's change between two nitrides or other such compounds on Si or Ge": "an error in a change of 0.36 eV, against a bar of 0.40 and 0.26 for predicting no change"}}, "notes": ["the 4f electrons of Lu are held in the core, as for a trivalent atom", "every interface is clean and at 0 K; the search lets the outer 3 to 4 Å of each crystal mix, which for a reactive metal can take up most or all of the contact, as that may be only 11 Å thick", "the search is short and can miss the lowest arrangement, and the barriers have no image lowering or band bending", "VASP supplied the band edges' small steps from the k-mesh to the true extrema, and the spin–orbit shift", "the k-mesh is shifted to leave out the zone's centre, so states at a band's very edge aren't sampled; a negative barrier means that the Fermi level lies in the band, and its size is rough"], "caution": "Some of these results are doubtful; see the notes after them.", "electron_barrier_eV": 0.78, "hole_barrier_eV": 1.45, "hse06_band_gap_eV": 2.23, "interface_energy_J_per_m2": -3.12, "values_are": "means over the cells", "cells_without_a_result": 0, "barrier_standard_error_eV": 0.1, "barrier_standard_error_is": "from the 0.14 eV by which such a contact's cells usually scatter", "chemical_potentials_against_the_elements_eV": {"Ga": -0.53, "P": -0.53, "Lu": 0.0}, "cells": [{"contact_face": "(10-10)", "contact_strains_percent": [3.3, -0.4], "area_angstrom2": 59.4, "formula": "Ga36Lu30P42", "electron_barrier_eV": 0.81, "hole_barrier_eV": 1.43, "interface_energy_J_per_m2": -3.1, "k_mesh": [6, 4, 1], "largest_force_eV_per_angstrom": 0.044, "relaxation_settled": true, "thickest_mixed_layer_angstrom": 4.5, "contact_atoms": 30, "contact_atoms_over_3.6_angstrom_from_the_semiconductors": 6, "structure_from_the_learned_potential": {"lattice_angstrom": [[3.854, 3.854, 0.0], [-7.707, 7.707, 0.0], [-2.146, 3.227, 39.246]], "species": ["Lu", "Lu", "P", "P", "Lu", "P", "Lu", "P", "Lu", "Lu", "P", "P", "Ga", "Lu", "Ga", "Ga", "Ga", "Lu", "P", "P", "P", "P", "Ga", "Ga", "Ga", "Ga", "P", "P", "P", "P", "Ga", "Ga", "Ga", "Ga", "P", "P", "P", "P", "Ga", "Ga", "Ga", "Ga", "P", "P", "P", "P", "Ga", "Ga", "Ga", "Ga", "P", "P", "P", "P", "Ga", "Ga", "Ga", "Ga", "P", "P", "P", "P", "Ga", "Ga", "Ga", "Ga", "P", "P", "P", "P", "Ga", "Ga", "Ga", "Ga", "P", "P", "P", "P", "Ga", "Ga", "Lu", "P", "Lu", "Lu", "Lu", "Ga", "Lu", "Lu", "Lu", "P", "P", "P", "Ga", "Lu", "Lu", "Lu", "Lu", "Lu", "Lu", "Lu", "Lu", "Lu", "Lu", "Lu", "Lu", "Lu", "Lu", "Lu"], "cartesian_positions_angstrom": [[0.972, 3.916, -16.154], [-1.707, 6.444, -15.965], [-3.648, 4.525, -16.013], [-0.951, 1.975, -16.04], [-4.192, 9.07, -15.953], [-6.111, 7.146, -15.898], [-2.384, 3.163, -14.211], [-0.326, 5.036, -14.115], [-4.844, 5.751, -14.024], [0.374, 0.911, -14.022], [2.296, 2.767, -13.934], [-3.001, 7.752, -13.777], [-3.336, 10.049, -12.561], [-1.7, 6.032, -12.15], [-1.024, 2.883, -11.964], [-4.687, 7.593, -11.679], [-3.429, 3.882, -11.586], [1.731, 3.847, -11.545], [-0.012, 1.688, -10.276], [-4.024, 9.538, -10.34], [0.11, 5.772, -10.188], [-3.774, 5.814, -10.241], [-1.98, 9.603, -8.96], [-1.844, 1.991, -8.786], [-1.854, 5.805, -8.801], [1.843, 1.893, -8.794], [1.92, 3.855, -7.488], [-5.796, 7.647, -7.527], [-1.907, 3.888, -7.458], [-1.925, 7.746, -7.508], [3.852, 3.843, -6.116], [0.007, 3.858, -6.096], [-3.856, 3.864, -6.118], [-3.855, 7.706, -6.131], [0.0, 1.927, -4.769], [0.0, 5.781, -4.769], [-3.854, 5.781, -4.769], [-3.854, 9.634, -4.769], [-1.927, 9.634, -3.406], [1.927, 1.927, -3.406], [-1.927, 1.927, -3.406], [-1.927, 5.781, -3.406], [-5.781, 7.708, -2.044], [1.927, 3.854, -2.044], [-1.927, 3.854, -2.044], [-1.927, 7.708, -2.044], [-3.854, 3.854, -0.681], [-3.854, 7.708, -0.681], [3.854, 3.854, -0.681], [0.0, 3.854, -0.681], [-3.854, 5.781, 0.681], [-3.854, 9.634, 0.681], [0.0, 1.927, 0.681], [0.0, 5.781, 0.681], [-1.927, 1.927, 2.044], [-1.927, 5.781, 2.044], [-5.781, 5.781, 2.044], [-5.781, 9.634, 2.044], [-1.927, 3.854, 3.406], [-1.927, 7.708, 3.406], [-5.781, 7.708, 3.406], [1.927, 3.854, 3.406], [3.854, 3.854, 4.769], [0.0, 3.854, 4.769], [0.0, 7.708, 4.769], [-3.854, 7.708, 4.769], [0.031, 1.898, 6.144], [-0.036, 5.809, 6.159], [-3.867, 5.737, 6.13], [-3.81, 9.676, 6.136], [-1.92, 1.921, 7.44], [-5.723, 9.557, 7.481], [-1.972, 5.834, 7.517], [-5.753, 5.789, 7.539], [1.636, 3.856, 8.764], [-4.906, 7.669, 8.861], [-1.989, 3.847, 8.917], [-2.583, 7.712, 8.948], [-0.078, 3.997, 10.378], [0.1, 7.614, 10.456], [-5.675, 9.56, 10.713], [-7.519, 7.583, 10.79], [-1.66, 1.73, 10.895], [-5.693, 5.763, 10.94], [-2.114, 6.025, 11.218], [-4.095, 7.879, 12.414], [0.236, 3.714, 13.242], [-3.516, 3.572, 13.27], [-3.668, 11.264, 13.355], [-5.57, 9.37, 13.718], [-1.602, 1.734, 13.892], [-1.71, 5.613, 13.925], [-2.261, 8.546, 13.936], [-4.327, 6.522, 15.039], [0.63, 1.481, 15.92], [-1.796, 3.886, 15.961], [-1.278, 7.206, 16.443], [-3.75, 9.645, 16.404], [1.375, 4.61, 16.502], [-3.246, 5.321, 18.429], [-5.632, 7.693, 18.388], [-0.559, 2.663, 18.58], [-2.524, 8.44, 19.556], [2.652, 3.272, 19.442], [0.055, 5.904, 19.449], [-4.441, 6.502, 21.366], [0.69, 1.376, 21.395], [-1.798, 3.923, 21.379]]}, "structure_relaxed_in_r2scan": {"lattice_angstrom": [[3.854, 3.854, 0.0], [-7.707, 7.707, 0.0], [-2.061, 3.221, 39.406]], "species": ["Lu", "Lu", "P", "P", "Lu", "P", "Lu", "P", "Lu", "Lu", "P", "P", "Ga", "Lu", "Ga", "Ga", "Ga", "Lu", "P", "P", "P", "P", "Ga", "Ga", "Ga", "Ga", "P", "P", "P", "P", "Ga", "Ga", "Ga", "Ga", "P", "P", "P", "P", "Ga", "Ga", "Ga", "Ga", "P", "P", "P", "P", "Ga", "Ga", "Ga", "Ga", "P", "P", "P", "P", "Ga", "Ga", "Ga", "Ga", "P", "P", "P", "P", "Ga", "Ga", "Ga", "Ga", "P", "P", "P", "P", "Ga", "Ga", "Ga", "Ga", "P", "P", "P", "P", "Ga", "Ga", "Lu", "P", "Lu", "Lu", "Lu", "Ga", "Lu", "Lu", "Lu", "P", "P", "P", "Ga", "Lu", "Lu", "Lu", "Lu", "Lu", "Lu", "Lu", "Lu", "Lu", "Lu", "Lu", "Lu", "Lu", "Lu", "Lu"], "cartesian_positions_angstrom": [[0.906, 3.924, -16.251], [-1.805, 6.481, -15.997], [-3.734, 4.568, -16.034], [-1.063, 2.011, -16.1], [-4.286, 9.101, -15.962], [-6.197, 7.166, -15.903], [-2.482, 3.169, -14.251], [-0.406, 5.027, -14.189], [-4.912, 5.811, -14.015], [0.233, 0.942, -14.076], [2.171, 2.79, -13.959], [-3.033, 7.764, -13.784], [-3.459, 10.053, -12.643], [-1.709, 6.021, -12.178], [-1.05, 2.92, -11.999], [-4.695, 7.502, -11.582], [-3.466, 3.894, -11.557], [1.712, 3.905, -11.553], [-0.01, 1.665, -10.325], [-3.998, 9.519, -10.368], [0.109, 5.775, -10.183], [-3.706, 5.776, -10.153], [-1.971, 9.61, -8.983], [-1.821, 1.975, -8.804], [-1.817, 5.799, -8.768], [1.856, 1.887, -8.854], [1.937, 3.84, -7.5], [-5.787, 7.661, -7.532], [-1.878, 3.867, -7.442], [-1.905, 7.756, -7.493], [3.865, 3.842, -6.136], [0.038, 3.851, -6.106], [-3.841, 3.866, -6.127], [-3.85, 7.705, -6.149], [0.0, 1.927, -4.769], [0.0, 5.781, -4.769], [-3.854, 5.781, -4.769], [-3.854, 9.634, -4.769], [-1.927, 9.634, -3.406], [1.927, 1.927, -3.406], [-1.927, 1.927, -3.406], [-1.927, 5.781, -3.406], [-5.781, 7.708, -2.044], [1.927, 3.854, -2.044], [-1.927, 3.854, -2.044], [-1.927, 7.708, -2.044], [-3.854, 3.854, -0.681], [-3.854, 7.708, -0.681], [3.854, 3.854, -0.681], [0.0, 3.854, -0.681], [-3.854, 5.781, 0.681], [-3.854, 9.634, 0.681], [0.0, 1.927, 0.681], [0.0, 5.781, 0.681], [-1.927, 1.927, 2.044], [-1.927, 5.781, 2.044], [-5.781, 5.781, 2.044], [-5.781, 9.634, 2.044], [-1.927, 3.854, 3.406], [-1.927, 7.708, 3.406], [-5.781, 7.708, 3.406], [1.927, 3.854, 3.406], [3.854, 3.854, 4.769], [0.0, 3.854, 4.769], [0.0, 7.708, 4.769], [-3.854, 7.708, 4.769], [0.029, 1.898, 6.138], [-0.035, 5.806, 6.144], [-3.86, 5.741, 6.123], [-3.812, 9.672, 6.127], [-1.926, 1.911, 7.442], [-5.723, 9.564, 7.478], [-1.966, 5.816, 7.526], [-5.752, 5.764, 7.526], [1.612, 3.844, 8.737], [-4.926, 7.66, 8.824], [-1.966, 3.837, 8.891], [-2.617, 7.706, 8.91], [-0.1, 3.963, 10.348], [0.168, 7.75, 10.477], [-5.723, 9.524, 10.715], [-7.567, 7.568, 10.68], [-1.714, 1.732, 10.845], [-5.714, 5.764, 10.914], [-2.061, 6.116, 11.23], [-4.16, 7.838, 12.452], [0.212, 3.767, 13.226], [-3.499, 3.621, 13.276], [-3.677, 11.299, 13.266], [-5.601, 9.417, 13.648], [-1.605, 1.764, 13.84], [-1.713, 5.654, 13.924], [-2.269, 8.561, 13.914], [-4.332, 6.515, 15.137], [0.636, 1.482, 15.877], [-1.767, 3.889, 15.93], [-1.26, 7.211, 16.432], [-3.752, 9.661, 16.353], [1.381, 4.613, 16.506], [-3.204, 5.291, 18.473], [-5.635, 7.712, 18.398], [-0.555, 2.642, 18.585], [-2.502, 8.435, 19.497], [2.662, 3.269, 19.419], [0.076, 5.882, 19.448], [-4.461, 6.54, 21.449], [0.673, 1.41, 21.507], [-1.793, 3.918, 21.487]]}}, {"contact_face": "(10-10)", "contact_strains_percent": [-2.0, -5.5], "area_angstrom2": 89.1, "formula": "Ga53Lu40P61", "electron_barrier_eV": 0.76, "hole_barrier_eV": 1.48, "interface_energy_J_per_m2": -3.14, "rough_electron_barriers_at_the_semiconductors_upper_and_lower_faces_from_the_field_in_its_middle_eV": [0.7, 0.82], "k_mesh": [4, 4, 1], "largest_force_eV_per_angstrom": 0.056, "relaxation_settled": true, "thickest_mixed_layer_angstrom": 6.1, "contact_atoms": 40, "contact_atoms_over_3.6_angstrom_from_the_semiconductors": 0, "structure_from_the_learned_potential": {"lattice_angstrom": [[3.854, 7.707, 0.0], [-7.707, 7.707, 0.0], [3.652, -0.369, 37.142]], "species": ["Lu", "P", "Lu", "Lu", "Lu", "P", "P", "Lu", "Lu", "Lu", "Lu", "P", "Lu", "P", "Lu", "Ga", "Lu", "P", "P", "Ga", "Lu", "Lu", "Ga", "Lu", "Ga", "Ga", "Ga", "Lu", "P", "P", "P", "P", "P", "P", "Ga", "Ga", "Ga", "Ga", "Ga", "Ga", "P", "P", "P", "P", "P", "P", "Ga", "Ga", "Ga", "Ga", "Ga", "Ga", "P", "P", "P", "P", "P", "P", "Ga", "Ga", "Ga", "Ga", "Ga", "Ga", "P", "P", "P", "P", "P", "P", "Ga", "Ga", "Ga", "Ga", "Ga", "Ga", "P", "P", "P", "P", "P", "P", "Ga", "Ga", "Ga", "Ga", "Ga", "Ga", "P", "P", "P", "P", "P", "P", "Ga", "Ga", "Ga", "Ga", "Ga", "Ga", "P", "P", "P", "P", "P", "P", "Ga", "Ga", "Ga", "Ga", "Ga", "Ga", "P", "P", "P", "P", "P", "P", "Lu", "Lu", "Ga", "Lu", "Ga", "Lu", "Ga", "Ga", "Ga", "Lu", "P", "P", "Lu", "P", "Lu", "Lu", "Lu", "Lu", "Lu", "P", "Lu", "Lu", "P", "Lu", "Lu", "P", "Lu", "Lu", "Lu", "Lu", "Lu", "Lu", "Lu", "Lu", "Lu", "Lu"], "cartesian_positions_angstrom": [[-1.977, 4.39, -17.362], [-4.801, 15.282, -17.123], [1.173, 5.401, -17.481], [-4.228, 7.371, -16.837], [-1.917, 9.708, -16.993], [-1.071, 7.057, -16.91], [-5.374, 10.659, -16.267], [0.906, 8.606, -15.642], [-7.268, 9.012, -15.171], [-3.498, 13.094, -16.04], [-4.236, 4.336, -15.025], [-1.596, 3.236, -15.02], [1.076, 4.719, -14.315], [-1.389, 9.739, -14.188], [-1.774, 7.067, -14.101], [-4.924, 7.016, -13.926], [-4.134, 9.807, -13.868], [-4.058, 12.4, -13.348], [1.082, 7.281, -13.281], [0.229, 2.441, -12.643], [-3.977, 14.952, -12.33], [1.109, 9.9, -12.654], [-3.428, 5.041, -12.422], [-2.051, 11.709, -11.524], [-3.326, 7.721, -11.665], [-0.928, 4.741, -12.296], [-0.62, 7.614, -11.374], [-5.704, 11.724, -11.083], [-3.825, 9.74, -10.454], [0.143, 1.72, -10.367], [-3.917, 5.876, -10.229], [-3.834, 13.434, -10.14], [-0.107, 9.731, -10.29], [-0.034, 5.704, -10.136], [-5.728, 9.541, -8.884], [1.981, 9.686, -9.023], [-1.983, 9.632, -8.848], [-5.812, 5.825, -8.761], [-1.988, 5.709, -8.828], [1.938, 5.86, -8.711], [-5.773, 11.522, -7.51], [-5.749, 7.724, -7.437], [1.924, 7.814, -7.511], [-1.949, 7.694, -7.522], [-1.921, 11.555, -7.476], [-1.934, 3.8, -7.507], [-0.014, 0.016, -6.115], [-0.011, 3.843, -6.134], [-0.015, 7.723, -6.137], [-3.839, 3.836, -6.118], [-3.816, 7.712, -6.096], [-3.848, 11.558, -6.115], [0.0, 1.927, -4.769], [0.0, 5.781, -4.769], [0.0, 9.634, -4.769], [-3.854, 5.781, -4.769], [-3.854, 9.634, -4.769], [-3.854, 13.488, -4.769], [-5.781, 5.781, -3.406], [-5.781, 9.634, -3.406], [1.927, 5.781, -3.406], [-1.927, 1.927, -3.406], [-1.927, 5.781, -3.406], [-1.927, 9.634, -3.406], [-5.781, 7.708, -2.044], [1.927, 3.854, -2.044], [1.927, 7.708, -2.044], [-1.927, 3.854, -2.044], [-1.927, 7.708, -2.044], [-1.927, 11.561, -2.044], [-3.854, 3.854, -0.681], [-3.854, 7.708, -0.681], [-3.854, 11.561, -0.681], [0.0, 0.0, -0.681], [0.0, 3.854, -0.681], [0.0, 7.708, -0.681], [-3.854, 5.781, 0.681], [-3.854, 9.634, 0.681], [-3.854, 13.488, 0.681], [0.0, 1.927, 0.681], [0.0, 5.781, 0.681], [0.0, 9.634, 0.681], [1.927, 9.634, 2.044], [-1.927, 5.781, 2.044], [-1.927, 9.634, 2.044], [-5.781, 5.781, 2.044], [-5.781, 9.634, 2.044], [1.927, 5.781, 2.044], [-1.927, 3.854, 3.406], [-1.927, 7.708, 3.406], [-1.927, 11.561, 3.406], [-5.781, 7.708, 3.406], [1.927, 3.854, 3.406], [1.927, 7.708, 3.406], [0.0, 0.0, 4.769], [0.0, 3.854, 4.769], [0.0, 7.708, 4.769], [-3.854, 3.854, 4.769], [-3.854, 7.708, 4.769], [-3.854, 11.561, 4.769], [0.047, 1.928, 6.166], [-0.011, 5.774, 6.122], [-0.004, 9.639, 6.088], [-3.862, 5.8, 6.147], [-3.869, 9.616, 6.177], [-3.827, 13.484, 6.168], [-1.906, 5.822, 7.474], [-1.919, 2.013, 7.398], [1.911, 5.693, 7.456], [-1.891, 9.59, 7.454], [-1.907, 13.458, 7.558], [-5.785, 9.565, 7.6], [1.657, 7.73, 8.65], [-1.924, 3.887, 8.886], [-1.712, 11.482, 8.945], [-5.728, 11.562, 8.977], [-5.728, 7.626, 9.097], [-1.963, 7.862, 9.17], [-3.429, 5.774, 10.155], [-3.831, 9.854, 10.114], [3.421, 7.385, 10.013], [0.27, 9.812, 10.19], [0.011, 6.931, 10.37], [-0.078, 4.038, 10.761], [-4.713, 12.583, 11.02], [-2.071, 12.383, 11.149], [-0.692, 1.401, 11.807], [-6.161, 7.427, 11.853], [-1.906, 5.35, 12.502], [-0.967, 10.695, 12.57], [-1.648, 8.064, 12.762], [-4.204, 9.031, 12.666], [1.684, 6.761, 12.715], [-3.504, 11.628, 13.435], [-2.304, 2.701, 13.506], [1.212, 2.743, 13.49], [-4.269, 5.559, 13.886], [0.354, 8.033, 14.789], [4.122, 7.301, 15.032], [-0.705, 5.329, 14.98], [2.154, 5.062, 14.906], [-4.266, 8.683, 15.421], [-1.235, 10.273, 15.295], [-3.024, 4.154, 16.01], [-3.482, 12.063, 16.685], [1.945, 9.459, 16.615], [-4.348, 6.079, 17.526], [1.237, 3.051, 16.651], [-1.35, 7.697, 17.02], [-0.612, 10.624, 18.397], [-7.071, 8.021, 18.258], [-1.348, 4.449, 18.413], [-3.71, 9.354, 18.697], [1.618, 6.357, 17.49]]}, "structure_relaxed_in_r2scan": {"lattice_angstrom": [[3.854, 7.707, 0.0], [-7.707, 7.707, 0.0], [3.991, -0.327, 37.18]], "species": ["Lu", "P", "Lu", "Lu", "Lu", "P", "P", "Lu", "Lu", "Lu", "Lu", "P", "Lu", "P", "Lu", "Ga", "Lu", "P", "P", "Ga", "Lu", "Lu", "Ga", "Lu", "Ga", "Ga", "Ga", "Lu", "P", "P", "P", "P", "P", "P", "Ga", "Ga", "Ga", "Ga", "Ga", "Ga", "P", "P", "P", "P", "P", "P", "Ga", "Ga", "Ga", "Ga", "Ga", "Ga", "P", "P", "P", "P", "P", "P", "Ga", "Ga", "Ga", "Ga", "Ga", "Ga", "P", "P", "P", "P", "P", "P", "Ga", "Ga", "Ga", "Ga", "Ga", "Ga", "P", "P", "P", "P", "P", "P", "Ga", "Ga", "Ga", "Ga", "Ga", "Ga", "P", "P", "P", "P", "P", "P", "Ga", "Ga", "Ga", "Ga", "Ga", "Ga", "P", "P", "P", "P", "P", "P", "Ga", "Ga", "Ga", "Ga", "Ga", "Ga", "P", "P", "P", "P", "P", "P", "Lu", "Lu", "Ga", "Lu", "Ga", "Lu", "Ga", "Ga", "Ga", "Lu", "P", "P", "Lu", "P", "Lu", "Lu", "Lu", "Lu", "Lu", "P", "Lu", "Lu", "P", "Lu", "Lu", "P", "Lu", "Lu", "Lu", "Lu", "Lu", "Lu", "Lu", "Lu", "Lu", "Lu"], "cartesian_positions_angstrom": [[-2.21, 4.398, -17.382], [-5.128, 15.274, -17.166], [0.936, 5.376, -17.425], [-4.358, 7.342, -16.742], [-2.141, 9.812, -16.901], [-1.339, 7.182, -16.953], [-5.403, 10.739, -16.171], [0.726, 8.702, -15.615], [-7.437, 9.105, -15.326], [-3.627, 13.149, -16.121], [-4.319, 4.32, -14.921], [-1.69, 3.337, -15.012], [1.086, 4.79, -14.231], [-1.478, 9.738, -14.064], [-1.795, 7.006, -14.132], [-4.891, 6.97, -13.837], [-4.253, 9.786, -13.764], [-4.041, 12.397, -13.371], [1.11, 7.353, -13.291], [0.435, 2.35, -12.684], [-3.853, 14.897, -12.406], [1.283, 9.932, -12.605], [-3.268, 4.98, -12.372], [-1.993, 11.66, -11.592], [-3.336, 7.658, -11.668], [-0.784, 4.661, -12.171], [-0.565, 7.636, -11.437], [-5.632, 11.715, -11.067], [-3.796, 9.706, -10.473], [0.133, 1.676, -10.413], [-3.867, 5.841, -10.191], [-3.774, 13.434, -10.147], [-0.103, 9.724, -10.3], [0.02, 5.751, -10.114], [-5.731, 9.518, -8.932], [1.981, 9.684, -9.06], [-1.975, 9.633, -8.865], [-5.766, 5.815, -8.772], [-1.94, 5.712, -8.822], [2.001, 5.859, -8.728], [-5.757, 11.513, -7.536], [-5.736, 7.724, -7.44], [1.941, 7.817, -7.518], [-1.936, 7.697, -7.511], [-1.913, 11.551, -7.474], [-1.913, 3.791, -7.507], [-0.002, 0.02, -6.13], [0.013, 3.84, -6.152], [-0.001, 7.724, -6.149], [-3.831, 3.834, -6.133], [-3.812, 7.712, -6.105], [-3.85, 11.554, -6.136], [0.0, 1.927, -4.769], [0.0, 5.781, -4.769], [0.0, 9.634, -4.769], [-3.854, 5.781, -4.769], [-3.854, 9.634, -4.769], [-3.854, 13.488, -4.769], [-5.781, 5.781, -3.406], [-5.781, 9.634, -3.406], [1.927, 5.781, -3.406], [-1.927, 1.927, -3.406], [-1.927, 5.781, -3.406], [-1.927, 9.634, -3.406], [-5.781, 7.708, -2.044], [1.927, 3.854, -2.044], [1.927, 7.708, -2.044], [-1.927, 3.854, -2.044], [-1.927, 7.708, -2.044], [-1.927, 11.561, -2.044], [-3.854, 3.854, -0.681], [-3.854, 7.708, -0.681], [-3.854, 11.561, -0.681], [0.0, 0.0, -0.681], [0.0, 3.854, -0.681], [0.0, 7.708, -0.681], [-3.854, 5.781, 0.681], [-3.854, 9.634, 0.681], [-3.854, 13.488, 0.681], [0.0, 1.927, 0.681], [0.0, 5.781, 0.681], [0.0, 9.634, 0.681], [1.927, 9.634, 2.044], [-1.927, 5.781, 2.044], [-1.927, 9.634, 2.044], [-5.781, 5.781, 2.044], [-5.781, 9.634, 2.044], [1.927, 5.781, 2.044], [-1.927, 3.854, 3.406], [-1.927, 7.708, 3.406], [-1.927, 11.561, 3.406], [-5.781, 7.708, 3.406], [1.927, 3.854, 3.406], [1.927, 7.708, 3.406], [0.0, 0.0, 4.769], [0.0, 3.854, 4.769], [0.0, 7.708, 4.769], [-3.854, 3.854, 4.769], [-3.854, 7.708, 4.769], [-3.854, 11.561, 4.769], [0.042, 1.928, 6.16], [-0.036, 5.774, 6.115], [0.006, 9.634, 6.082], [-3.888, 5.788, 6.118], [-3.861, 9.619, 6.164], [-3.837, 13.482, 6.165], [-1.954, 5.854, 7.47], [-1.923, 2.002, 7.424], [1.888, 5.697, 7.459], [-1.88, 9.592, 7.471], [-1.909, 13.431, 7.577], [-5.782, 9.566, 7.602], [1.623, 7.722, 8.672], [-1.897, 3.911, 8.875], [-1.671, 11.447, 8.969], [-5.707, 11.573, 8.964], [-5.749, 7.609, 9.087], [-1.979, 7.805, 9.105], [-3.432, 5.748, 10.165], [-3.851, 9.819, 10.056], [3.429, 7.355, 9.995], [0.323, 9.821, 10.222], [-0.066, 6.939, 10.394], [-0.063, 4.074, 10.756], [-4.714, 12.602, 11.052], [-2.103, 12.381, 11.158], [-0.649, 1.45, 11.74], [-6.157, 7.426, 11.82], [-1.914, 5.392, 12.491], [-0.9, 10.76, 12.614], [-1.633, 8.116, 12.813], [-4.186, 9.016, 12.62], [1.709, 6.839, 12.715], [-3.51, 11.601, 13.446], [-2.222, 2.775, 13.533], [1.245, 2.751, 13.47], [-4.273, 5.565, 13.897], [0.361, 8.058, 14.868], [4.162, 7.353, 15.046], [-0.683, 5.375, 14.93], [2.157, 5.153, 14.892], [-4.253, 8.742, 15.385], [-1.218, 10.324, 15.334], [-2.966, 4.17, 16.024], [-3.504, 12.119, 16.714], [1.931, 9.498, 16.666], [-4.359, 6.099, 17.508], [1.239, 3.104, 16.617], [-1.356, 7.677, 17.108], [-0.587, 10.654, 18.46], [-7.044, 8.092, 18.329], [-1.291, 4.508, 18.438], [-3.765, 9.379, 18.592], [1.624, 6.409, 17.49]]}}], "notes_on_the_results": {"known_limit": "Where our DFT code holds a lanthanide's 4f shell in the core, it uses pslibrary's PAW files with an added f projector. That projector was set by agreement with VASP, so a repeat in VASP isn't wholly independent. ", "notes": ["in cells 1 and 2 the two interfaces together are rich in the semiconductor's anions, as the search could choose among a face's endings and add atoms; a real contact with fewer to draw on could have another barrier", "in cell 2 none of the contact's atoms is clear of the semiconductor's, so the Fermi level is the reacted layer's, which needn't be a metal", "the chemical potentials given are in the middle of the range that the two crystals allow; the search could add or remove atoms at those, as if from a reservoir, and the interface energy includes what that gained; had the two crystals been their only source, with pure elements left over, the same cells would give about −2.7 J/m², or less if those elements reacted in turn", "in all of its cells the two crystals have mixed, so the interface isn't abrupt: the barrier there is that of the mixed layer found, and not of the contact's own crystal and face, and the interface energy includes the heat of that reaction, as far as this thin cell and short search let it go"]}, "run_times": ["structure search with the learned potential PET-MAD, 2 runs (108 to 154 atoms): 426 to 440 s each on 16 vCPUs (Intel Xeon).", "r²SCAN relaxation in our DFT code, 2 runs (108 to 154 atoms): 1,001 to 1,164 s each on 16 vCPUs (AMD EPYC, Intel Xeon).", "r²SCAN single point in our DFT code, 2 runs (108 to 154 atoms): 704 to 1,459 s each on 16 vCPUs (AMD EPYC)."]}